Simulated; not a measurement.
{"formula": "CaSnO3", "space_group": "Cmcm", "property": "Seebeck coefficient against doping and temperature", "of": {"carriers": "electrons"}, "method": {"name": "Boltzmann equation at a constant relaxation time, on r²SCAN's bands with spin–orbit coupling", "program": "The DFT code and BoltzTraP2 26.3.1", "known_error": "In our only tests with gaps over 1 eV in r²SCAN, on three oxides and TiCoSb, whose gaps reach 2.2 eV, it fell short of all 14 measured coefficients, typically by a third."}, "notes": ["BoltzTraP2 interpolated the bands from 247 k-points that symmetry leaves distinct, and misses further points near the edges by about 2 meV.", "Each mass is that of one parabolic band with as many electrons and the same conductivity or Seebeck coefficient.", "The values without an axis are for grains of all orientations side by side.", "While one sign of carrier conducts, the coefficient depends on how the relaxation time changes with energy, and not on its length. The second set of values has scattering in proportion to the density of states, which in doped crystals missed measurements by more, nearly always falling short, and sometimes had the wrong sign.", "The highest power factor is sought among the dopings of 10¹⁷ to 10²¹ per cm³ that give the coefficient the carriers' own sign, and leave the Fermi level within 0.5 eV of the gap.", "Doping only moves the Fermi level in the static crystal's bands, which is crude at 10²¹ per cm³. Phonon drag and polarons are left out, and whether the crystal can be so doped or so heated isn't calculated.", "The remaining notes are on the crystal's structure and ground state.", "The gap in r²SCAN is typically 20 to 30% too narrow, by our tests."], "caution": "Some of these results are doubtful; see the notes after them.", "values": {"net_doping_per_cm3": [1e+18, 1e+19, 1e+20, 1e+21], "seebeck_coefficient_microvolt_per_K": {"300 K": [-360, -174, -51, null], "600 K": [-451, -257, -96, null], "900 K": [-505, -309, -134, null]}, "seebeck_coefficient_with_scattering_by_density_of_states_microvolt_per_K": {"300 K": [-310, -133, -29, null], "600 K": [-400, -209, -60, null], "900 K": [-452, -257, -89, null]}, "seebeck_coefficient_by_axis_microvolt_per_K": {"a": {"300 K": [-361, -175, -51, null], "600 K": [-452, -258, -98, null], "900 K": [-507, -311, -136, null]}, "b": {"300 K": [-359, -174, -50, null], "600 K": [-449, -256, -95, null], "900 K": [-503, -307, -131, null]}, "c": {"300 K": [-360, -174, -51, null], "600 K": [-450, -257, -96, null], "900 K": [-504, -309, -134, null]}}, "conductivity_over_relaxation_time_1e18_per_ohm_m_s": {"300 K": [0.078, 0.78, 7.1, null], "600 K": [0.075, 0.75, 7.0, null], "900 K": [0.072, 0.72, 6.8, null]}, "conductivity_over_relaxation_time_by_axis_1e18_per_ohm_m_s": {"a": {"300 K": [0.093, 0.92, 8.6, null], "600 K": [0.09, 0.9, 8.5, null], "900 K": [0.087, 0.87, 8.3, null]}, "b": {"300 K": [0.075, 0.74, 6.7, null], "600 K": [0.072, 0.71, 6.6, null], "900 K": [0.068, 0.68, 6.3, null]}, "c": {"300 K": [0.067, 0.66, 6.0, null], "600 K": [0.064, 0.64, 5.9, null], "900 K": [0.061, 0.61, 5.7, null]}}, "fermi_level_above_the_conduction_band_bottom_eV": {"300 K": [-0.04, 0.03, 0.21, null], "600 K": [-0.14, -0.01, 0.2, null], "900 K": [-0.26, -0.08, 0.18, null]}, "conductivity_mass_in_electron_masses": {"300 K": [0.36, 0.36, 0.4, null], "600 K": [0.37, 0.38, 0.4, null], "900 K": [0.39, 0.39, 0.41, null]}, "seebeck_mass_in_electron_masses": {"300 K": [0.35, 0.35, 0.37, null], "600 K": [0.36, 0.36, 0.37, null], "900 K": [0.36, 0.37, 0.37, null]}, "highest_power_factor_over_relaxation_time_1e10_W_per_m_K2_s": {"300 K": 2.5, "600 K": 6.8, "900 K": 12}, "doping_at_that_power_factor_per_cm3": {"300 K": 2e+19, "600 K": 5e+19, "900 K": 1e+20}, "seebeck_coefficient_at_that_power_factor_microvolt_per_K": {"300 K": -129, "600 K": -134, "900 K": -136}, "gap_of_these_bands_eV": 3.34}, "structure": {"cell": {"a": 3.124, "b": 10.351, "c": 7.534}, "sites": [["Ca", "4c", 0, 0.2571, 0.25], ["Sn", "4a", 0, 0, 0], ["O", "4c", 0, 0.9218, 0.25], ["O", "8f", 0, 0.3699, 0.5558]], "relaxed_in": "r²SCAN", "starting_structure": "a calculated one from the Open Quantum Materials Database"}, "ground_state": {"method": "r²SCAN", "program": "dft", "energy_above_hull_meV_per_atom": 33, "magnetic_order": "none"}, "notes_on_the_results": {"notes": ["The bands have a gap of 3.34 eV, against a gap of 3.33 eV without spin–orbit coupling.", "Within 0.3 eV of their bottom, the conduction bands have minima at Γ (one valley).", "A null Seebeck coefficient at one doping is where the Fermi level would lie over 0.5 eV beyond the gap, which wasn't calculated.", "The remaining notes are on the crystal's structure and ground state.", "The crystal lies 33 meV per atom above another structure of this formula, a measured one (COD 9015404) in space group Pnma."]}, "run_times": {"this_property": ["r²SCAN+SOC single point with band energies, 3 runs (10 atoms, 96 k-points): from 7 s (bands at 29 k-points) to 29 s (bands at 178 k-points) on 16 vCPUs, summing to 51 s.", "BoltzTraP2, band interpolation and Boltzmann transport (10 atoms, 12 bands, 247 irreducible k-points): 7 s on 4 vCPUs (AMD EPYC).", "BoltzTraP2, band interpolation and search for valleys (10 atoms, 12 bands, 247 irreducible k-points): 4 s on 4 vCPUs (AMD EPYC).", "Together these used 14 vCPU-minutes."]}}